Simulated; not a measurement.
{"material": "amorphous SiO₂/largely crystalline HfO₂ with an oxide layer of 75% Dy and 25% Sr", "family": "dipole layers between amorphous silica and largely crystalline hafnia", "design": {"dopant": "Dy", "codopant": "Sr", "share": 25}, "added_cations_1e14_per_cm2": {"Dy": 5.44, "Sr": 1.81}, "method": "Learned potentials made this structure. NEP89 quenched the two films, and PET-MAD relaxed them, and then, with every mass set to 25 u, melted the middle of the stack at 5000 K, held it at 3200 K for 4.5 ps, cooled it to 1400 K in 9 ps and then to 100 K, and relaxed it. r²SCAN in our DFT code at 500 eV (PAW, Γ point, dipole correction) then relaxed it for up to 12 steps, towards 0.12 eV/Å. Atoms tagged 0 stayed where the potentials put them, and those tagged 2 moved as one body. The undoped stacks' and crystalline oxides' values were calculated beforehand in our DFT code, with the same PAW files. A threshold shift is the vacuum step of a blank, which is the same stack with a layer of HfO₂, less this stack's. The learned potential is poor for open 4f shells, so it melted Y in place of Dy, and only the DFT relaxation tells the two apart. There Dy is trivalent, with its 4f electrons held in the core, so their levels are left out of the gap.", "check_against_measurements": "This method missed its check: for six elements, differences between mean shifts were 0.32 V off, where 0.25 was allowed and predicting no change gives 0.44. That supports a large change's direction, and not its size. The other quantities are unchecked. Measured with Dy alone, in other stacks: about −0.25 V from a 1 nm cap, of which an unknown share reached the interface (Van Elshocht et al., Journal of Vacuum Science and Technology B 27, 209, 2009). Measured with Sr alone, in other stacks: the most negative of five caps of unknown dose (Kirsch et al., Applied Physics Letters, 2008), whose shifts were 0.25 to 0.6 V in size (Sivasubramani et al., VLSI Symposium 2007).", "limits": "There is no silicon channel, gate metal or fixed charge, and the layer was put at the interface by hand. The potentials have no explicit long-range electrostatics. PET-MAD's energies favour large dipoles more than r²SCAN's do, so it probably exaggerates differences between layers. The slab's free faces can set its gap. The melt's height is fixed by an assumed volume for each oxide, which the added thickness mostly repeats.", "note": "This is one small glass. Its step scatters from glass to glass by 0.6 to 1.2 V, depending on the layer, so only the mean of many is a prediction. A state's shares are as our DFT code divides it among the atoms, and another division would give other shares.", "caution": "Some of these results are doubtful; see the notes after them.", "zero_of_the_shifts": "The blank only adds HfO₂ to HfO₂, which should shift nothing, yet its vacuum step lies 0.26 ± 0.05 V from that of the stack with no layer, for an unknown cause. So the zero of these shifts is unsure by about that much, and those from the blank were mostly more negative than the measured ones.", "threshold_shift_of_all_cells_V": {"mean": -0.654, "standard_error": 0.077, "cells": 128, "mean_from_the_stack_with_no_layer": -0.39}, "r2SCAN": {"vacuum_step_hafnia_less_silica_eV": -0.967, "slab_gap_eV": 4.188, "highest_filled_state_shares": {"O": 0.94, "Si": 0.04, "Hf": 0.0, "Sr": 0.02, "Dy": 0.0}, "lowest_empty_state_shares": {"O": 0.56, "Si": 0.04, "Hf": 0.3, "Sr": 0.02, "Dy": 0.08}, "threshold_shift_V": -0.534, "largest_force_left_eV_per_angstrom": 0.286, "dopants": {"Dy": {"effective_coordination_number": 5.21, "oxygen_bond_angstrom": 2.242, "share_of_its_oxygens_on_Si": 0.54, "share_of_its_oxygens_on_Hf": 0.5}, "Sr": {"effective_coordination_number": 4.84, "oxygen_bond_angstrom": 2.532, "share_of_its_oxygens_on_Si": 0.75, "share_of_its_oxygens_on_Hf": 0.33}}, "Si_O_Si_bridges": 40, "oxygens_on_one_Si": 18, "O_O_bonds": 0}, "structure_from_the_learned_potentials": {"cell_angstrom": [10.5, 10.5, 29.0], "elements": "O Si O O O O Si O O O Si O O O Si O O Si O Si O Si O O O Si O Si Si O Si Si O O O O Si O O O O O Si O O O O O Si Si Si Si O O O O O O O O Si O O Si Si Si O O Si O Si O O Hf O Hf Hf Hf Hf O Hf O Hf Hf O O Hf O Hf O Hf O Hf O O Hf O O O Hf O Hf O O O O O O O O O O Hf O O O O O O O O O O O Hf Hf Hf O Hf O O Hf O O O O Hf O Hf O Hf O O O O O Sr Dy Dy O Dy Dy O O O Sr O O O Dy O Dy O", "tags": "0101000010011010010001010111010000100011110111101101010110111110100100111122112212211212121122221111122122211221212221111222122111121211122221211111111111111111111", "positions_angstrom": [[2.121, 7.28, 5.132], [6.986, 9.131, 9.659], [10.264, 1.556, 7.867], [5.567, 3.783, 10.565], [2.691, 8.242, 7.621], [8.355, 8.876, 6.686], [4.831, 10.38, 6.016], [0.05, 10.174, 5.906], [9.544, 6.05, 14.43], [6.27, 8.581, 8.254], [0.687, 0.964, 6.643], [3.426, 8.324, 11.392], [1.555, 2.595, 9.718], [10.127, 7.461, 5.503], [1.783, 8.109, 11.267], [0.096, 8.623, 7.919], [5.405, 4.219, 6.282], [4.808, 5.026, 9.916], [1.073, 3.748, 7.472], [0.381, 2.865, 8.626], [3.674, 9.359, 5.437], [9.865, 4.462, 10.906], [3.021, 3.514, 5.609], [7.564, 7.766, 10.43], [0.8, 4.905, 5.148], [7.769, 4.259, 13.215], [9.016, 7.876, 12.614], [7.263, 1.216, 17.954], [0.868, 6.426, 5.716], [6.23, 4.91, 14.258], [1.425, 3.586, 5.896], [3.498, 0.993, 8.238], [4.831, 1.484, 5.541], [4.603, 10.494, 7.608], [7.947, 10.377, 9.522], [6.742, 6.724, 6.524], [9.913, 8.779, 6.456], [4.023, 2.496, 7.84], [3.454, 0.776, 9.799], [6.769, 2.927, 12.868], [7.348, 10.484, 12.921], [9.412, 5.986, 10.669], [6.857, 8.356, 6.768], [3.186, 4.791, 9.931], [2.339, 7.563, 14.974], [9.672, 3.563, 9.511], [7.523, 5.751, 12.415], [1.055, 6.288, 7.334], [5.946, 9.873, 12.382], [8.342, 6.875, 11.514], [1.317, 7.613, 8.224], [2.254, 6.504, 13.791], [0.813, 2.128, 5.493], [1.247, 9.585, 11.549], [2.126, 0.716, 7.386], [4.74, 0.311, 12.868], [3.066, 3.024, 11.868], [6.137, 9.443, 5.772], [8.949, 3.725, 12.018], [1.446, 7.442, 9.829], [4.521, 7.349, 12.03], [0.931, 4.489, 11.28], [5.911, 4.377, 18.255], [5.452, 5.758, 6.895], [9.088, 7.591, 14.267], [3.242, 7.932, 6.104], [4.287, 6.706, 6.288], [5.074, 6.253, 11.006], [4.372, 2.923, 6.297], [5.309, 5.519, 8.502], [2.226, 3.726, 10.687], [1.469, 7.053, 12.466], [0.561, 2.088, 18.766], [5.739, 3.14, 19.856], [2.568, 3.355, 21.847], [4.318, 4.769, 22.333], [0.028, 1.125, 16.781], [7.563, 5.81, 18.571], [4.318, 10.016, 22.346], [6.072, 5.881, 22.053], [6.285, 8.913, 19.566], [9.566, 3.351, 21.851], [0.818, 4.766, 22.333], [2.475, 8.729, 19.672], [3.946, 3.108, 14.717], [2.567, 0.629, 22.05], [9.682, 8.999, 19.517], [4.316, 8.642, 23.818], [9.614, 4.871, 16.01], [7.814, 3.393, 23.806], [1.0, 5.787, 18.656], [4.329, 1.978, 19.339], [9.568, 2.1, 23.435], [2.567, 8.603, 21.863], [4.314, 3.397, 23.804], [0.819, 10.014, 22.346], [8.824, 1.678, 17.776], [2.803, 6.76, 19.35], [0.516, 3.134, 15.94], [1.169, 8.684, 16.28], [6.526, 1.925, 16.642], [7.82, 4.767, 22.336], [0.817, 6.201, 23.864], [7.3, 1.972, 19.44], [4.318, 0.958, 23.863], [6.065, 3.356, 21.849], [6.065, 8.604, 21.863], [0.388, 6.364, 16.826], [9.531, 4.619, 18.2], [0.818, 0.956, 23.865], [0.82, 3.395, 23.804], [8.217, 7.617, 19.04], [2.568, 7.348, 23.442], [4.3, 4.606, 20.241], [7.823, 6.2, 23.867], [9.568, 0.624, 22.055], [6.07, 0.629, 22.053], [0.476, 7.482, 19.558], [7.812, 4.54, 20.16], [4.688, 5.901, 16.474], [7.929, 9.855, 20.29], [9.569, 5.879, 22.049], [9.566, 8.6, 21.862], [4.318, 6.202, 23.862], [4.223, 5.724, 18.463], [7.816, 10.014, 22.348], [6.068, 2.104, 23.434], [8.465, 3.654, 14.599], [1.938, 3.024, 14.479], [10.217, 9.666, 17.657], [0.657, 4.399, 20.169], [2.569, 2.105, 23.432], [4.371, 9.478, 20.095], [2.566, 5.881, 22.048], [3.904, 6.374, 13.245], [0.908, 9.948, 20.235], [9.482, 3.099, 19.537], [7.818, 0.955, 23.868], [9.569, 7.347, 23.442], [0.818, 8.642, 23.818], [6.07, 7.35, 23.444], [6.678, 10.21, 18.044], [7.813, 8.641, 23.82], [5.794, 7.026, 18.89], [2.568, 4.521, 18.083], [5.606, 8.248, 12.893], [10.116, 10.349, 13.172], [7.436, 1.501, 14.593], [2.436, 2.904, 19.63], [10.226, 8.59, 14.782], [4.836, 3.967, 12.761], [5.562, 3.906, 16.112], [1.396, 1.609, 13.272], [2.497, 8.85, 17.736], [7.671, 7.931, 14.933], [7.292, 1.969, 10.426], [5.848, 9.655, 10.768], [1.432, 0.1, 15.807], [9.287, 0.913, 15.222], [5.86, 6.939, 14.944], [7.718, 5.483, 16.599], [2.869, 0.661, 11.805], [1.847, 4.969, 14.05]]}, "structure_after_r2SCAN": {"cell_angstrom": [10.5, 10.5, 29.0], "elements": "O Si O O O O Si O O O Si O O O Si O O Si O Si O Si O O O Si O Si Si O Si Si O O O O Si O O O O O Si O O O O O Si Si Si Si O O O O O O O O Si O O Si Si Si O O Si O Si O O Hf O Hf Hf Hf Hf O Hf O Hf Hf O O Hf O Hf O Hf O Hf O O Hf O O O Hf O Hf O O O O O O O O O O Hf O O O O O O O O O O O Hf Hf Hf O Hf O O Hf O O O O Hf O Hf O Hf O O O O O Sr Dy Dy O Dy Dy O O O Sr O O O Dy O Dy O", "tags": "0101000010011010010001010111010000100011110111101101010110111110100100111122112212211212121122221111122122211221212221111222122111121211122221211111111111111111111", "positions_angstrom": [[2.121, 7.28, 5.132], [6.953, 9.049, 9.674], [10.264, 1.556, 7.867], [5.561, 3.541, 10.394], [2.691, 8.242, 7.621], [8.355, 8.876, 6.686], [4.831, 10.38, 6.016], [0.05, 10.174, 5.906], [8.971, 5.482, 14.181], [6.27, 8.581, 8.254], [0.687, 0.964, 6.643], [3.393, 8.076, 11.269], [1.523, 2.51, 9.723], [10.127, 7.461, 5.503], [1.753, 7.988, 11.224], [0.096, 8.623, 7.919], [5.405, 4.219, 6.282], [4.799, 4.808, 9.812], [1.073, 3.748, 7.472], [0.381, 2.865, 8.626], [3.674, 9.359, 5.437], [9.9, 4.416, 10.959], [3.021, 3.514, 5.609], [7.472, 7.616, 10.342], [0.8, 4.905, 5.148], [7.854, 4.262, 13.314], [8.749, 7.595, 12.63], [7.217, 0.727, 17.791], [0.868, 6.426, 5.716], [6.268, 4.934, 14.162], [1.425, 3.586, 5.896], [3.498, 0.993, 8.238], [4.831, 1.484, 5.541], [4.603, 10.494, 7.608], [7.94, 10.277, 9.625], [6.742, 6.724, 6.524], [9.913, 8.779, 6.456], [4.023, 2.496, 7.84], [3.461, 0.777, 9.795], [6.845, 2.844, 12.818], [7.294, 10.174, 12.838], [9.4, 5.909, 10.639], [6.857, 8.356, 6.768], [3.185, 4.602, 9.799], [2.361, 7.269, 14.965], [9.673, 3.508, 9.56], [7.362, 5.442, 12.105], [1.055, 6.288, 7.334], [5.867, 9.634, 12.325], [8.185, 6.665, 11.408], [1.317, 7.613, 8.224], [2.148, 6.3, 13.719], [0.813, 2.128, 5.493], [1.282, 9.482, 11.488], [2.126, 0.716, 7.386], [4.693, 0.072, 12.883], [3.03, 2.984, 11.912], [6.137, 9.443, 5.772], [9.116, 3.685, 12.173], [1.377, 7.332, 9.804], [4.449, 7.102, 11.945], [0.986, 4.497, 11.218], [5.876, 3.877, 18.134], [5.452, 5.758, 6.895], [8.731, 7.138, 14.225], [3.242, 7.932, 6.104], [4.287, 6.706, 6.288], [5.008, 5.943, 11.012], [4.372, 2.923, 6.297], [5.309, 5.519, 8.502], [2.23, 3.633, 10.668], [1.367, 7.008, 12.471], [0.532, 1.589, 18.61], [5.688, 2.598, 19.711], [2.525, 2.798, 21.706], [4.276, 4.212, 22.192], [-0.03, 0.726, 16.592], [7.469, 5.346, 18.533], [4.275, 9.459, 22.206], [6.03, 5.324, 21.912], [6.24, 8.411, 19.436], [9.524, 2.794, 21.71], [0.775, 4.21, 22.192], [2.436, 8.23, 19.528], [4.043, 3.006, 14.559], [2.525, 0.072, 21.91], [9.625, 8.513, 19.398], [4.274, 8.086, 23.678], [9.584, 4.387, 15.943], [7.772, 2.837, 23.665], [0.944, 5.251, 18.515], [4.29, 1.427, 19.226], [9.526, 1.544, 23.294], [2.525, 8.046, 21.722], [4.272, 2.84, 23.663], [0.776, 9.458, 22.206], [8.791, 1.194, 17.647], [2.744, 6.269, 19.13], [0.521, 2.747, 15.786], [0.987, 8.183, 16.271], [6.488, 1.474, 16.511], [7.777, 4.21, 22.196], [0.775, 5.644, 23.723], [7.262, 1.464, 19.291], [4.276, 0.401, 23.722], [6.023, 2.8, 21.708], [6.023, 8.047, 21.722], [0.331, 5.878, 16.651], [9.564, 4.072, 18.044], [0.776, 0.4, 23.724], [0.778, 2.838, 23.663], [8.132, 7.148, 18.957], [2.526, 6.791, 23.302], [4.227, 4.046, 20.098], [7.781, 5.644, 23.726], [9.525, 0.067, 21.915], [6.028, 0.072, 21.912], [0.412, 6.98, 19.339], [7.81, 4.012, 20.028], [4.635, 5.434, 16.39], [7.878, 9.369, 20.156], [9.527, 5.322, 21.908], [9.524, 8.044, 21.721], [4.276, 5.645, 23.722], [4.161, 5.168, 18.332], [7.774, 9.458, 22.208], [6.026, 1.548, 23.293], [8.228, 3.277, 14.72], [2.039, 2.878, 14.341], [10.111, 9.223, 17.557], [0.621, 3.883, 20.037], [2.526, 1.548, 23.292], [4.326, 8.954, 19.968], [2.524, 5.324, 21.907], [3.776, 6.144, 13.152], [0.859, 9.424, 20.105], [9.439, 2.567, 19.396], [7.776, 0.399, 23.728], [9.527, 6.79, 23.302], [0.776, 8.085, 23.678], [6.027, 6.793, 23.303], [6.624, 9.721, 17.912], [7.771, 8.084, 23.679], [5.715, 6.507, 18.803], [2.497, 3.99, 17.947], [5.508, 8.006, 12.804], [10.245, 9.861, 13.332], [7.329, 1.196, 14.413], [2.4, 2.379, 19.499], [10.006, 7.881, 14.827], [4.984, 3.894, 12.608], [5.895, 3.648, 15.932], [1.456, 1.388, 13.283], [2.408, 8.495, 17.616], [7.364, 7.516, 14.952], [7.471, 1.934, 10.438], [5.743, 9.481, 10.718], [1.166, -0.484, 15.543], [9.184, 0.58, 15.089], [5.397, 6.807, 14.925], [7.722, 5.019, 16.614], [2.869, 0.546, 11.79], [1.617, 4.81, 13.994]]}, "notes_on_the_results": {"known_limit": "Where our DFT code holds a lanthanide's 4f shell in the core, it uses pslibrary's PAW files with an added f projector. That projector was set by agreement with VASP, so a repeat in VASP isn't wholly independent. "}, "run_times": ["melt and quench of 2 cells with the learned potential PET-MAD, 64 runs (163 atoms): 3,008 to 5,317 s each on 4 vCPUs (AMD EPYC, Intel Xeon).", "r²SCAN relaxation in our DFT code, 128 runs (163 atoms): 132 to 800 s each on 16 vCPUs (AMD EPYC, Intel Xeon).", "HSE06 single point in our DFT code, 4 runs (163 atoms): 485 to 1,202 s each on 16 vCPUs (AMD EPYC, Intel Xeon)."]}